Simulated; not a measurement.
{"formula": "Cu2MgSiSe3S", "space_group": "Cm", "property": "lattice thermal conductivity", "of": {"temperature_K": 600}, "method": {"name": "the phonons' Boltzmann equation with three-phonon, four-phonon and isotope scattering, and wave-like tunnelling between branches, on forces from r²SCAN", "program": "The DFT code, phono3py 4.13 and FourPhonon 1.3, with our own scripts for the force constants", "known_error": "In our test of r²SCAN near 300 K on 7 crystals with such strongly damped phonons, it was typically a factor of 1.4 from the measured value, and mostly too low."}, "notes": ["Se and S are ordered here on sites with like surroundings, over which a real sample may mix them at random. The conductivity is the ordered model's. Scattering by disorder is left out, so the disordered alloy's may be several times lower, above all where it mixes unlike masses.", "The conductivity is a mean over directions, for the perfect lattice as it is at 0 K, whether or not that survives to this temperature.", "The force constants were fitted to the forces in 178 randomly displaced supercells, with Born charges found by perturbation theory with r²SCAN.", "The strongest bonds set the cubic forces' share, which says little of a loosely held atom.", "The carriers' medians are weighted by the heat that each mode carries, and that of the free path needn't be the product of the other two. These medians follow whichever modes still carry the heat, so more scattering can raise them.", "Branches are counted from the lowest at each wavevector.", "The phonons' mesh has 1,458 wavevectors, and a listed mode's share of the heat is that of all its equivalent wavevectors together. The modes nearest Γ also stand for the longer waves that the mesh misses, so their shares, and those of the lowest frequencies, depend on the mesh. The four-phonon rates are sampled at random, so the lifetime and share of a mode that is scattered mostly that way can be far off.", "Tunnelling between branches is in the conductivity, and is left out of the shares of the heat and of the medians.", "The grains' walls are taken to scatter every phonon. The values by axis within one grain have the bulk crystal's tunnelling.", "An element's sites are numbered in the order in which the structure lists them.", "Wavevectors q are in the reciprocal axes of the conventional cell. After ≡ comes the shortest equivalent one.", "The remaining notes are on the crystal's structure and ground state.", "r²SCAN puts Cu's and Ag's filled d levels too high, so such a compound's gap is typically 0.6 to 1.1 eV too narrow, and can close."], "caution": "Some of these results are doubtful; see the notes after them.", "structure": {"cell": {"a": 7.922, "b": 7.937, "c": 6.629, "beta": 126.18}, "sites": [["Cu", "4b", 0, 0.2359, 0], ["Mg", "2a", 0.4812, 0, 0.4739], ["Si", "2a", 0.9988, 0, 0.4828], ["Se", "2a", 0.6395, 0, 0.2252], ["Se", "4b", 0.1235, 0.2298, 0.7423], ["S", "2a", 0.0955, 0, 0.2384]], "relaxed_in": "r²SCAN", "starting_structure": "a calculated one from the Open Quantum Materials Database"}, "values": {"conductivity_W_per_m_K": 2.1, "conductivity_by_axis_W_per_m_K": {"a": 2.3, "b": 2.0, "c": 2.1}, "principal_conductivities_W_per_m_K": [2.0, 2.0, 2.3], "isotopically_pure_conductivity_W_per_m_K": 2.1, "conductivity_in_100_nm_grains_W_per_m_K": 1.3, "conductivity_by_axis_within_one_100_nm_grain_W_per_m_K": {"a": 1.5, "b": 1.3, "c": 1.3}, "frequency_below_which_heat_is_carried_in_100_nm_grains_cm-1": {"50%": 40, "90%": 100}, "percent_of_heat_by_the_lowest_three_branches_in_100_nm_grains": 82, "lattice_thermal_diffusivity_mm2_per_s": 1.1, "isochoric_heat_capacity_MJ_per_m3_K": 1.92, "heat_carriers": {"median_free_path_nm": 63, "median_speed_km_per_s": 2.4, "median_lifetime_ps": 21, "percent_of_heat_capacity_that_carries_half_the_heat": 0.29}, "frequency_below_which_heat_is_carried_cm-1": {"50%": 31, "90%": 72}, "percent_of_heat_by_frequency_cm-1": {"0 to 20": 25, "20 to 40": 43, "40 to 60": 20, "60 to 80": 4, "80 to 100": 3, "100 to 120": 2, "over 120": 4}, "percent_of_heat_by_branch": {"1": 36, "2": 34, "3": 19, "4": 1, "5": 1, "6": 2, "7 to 24": 7}, "modes_that_carry_the_most_heat": [{"branch": 1, "at": "q = (1/9, 1/9, 0)", "equivalent_wavevectors": 4, "frequency_cm-1": 16, "speed_km_per_s": 2.7, "lifetime_ps": 88, "percent_of_heat": 3.6}, {"branch": 1, "at": "q = (1/9, 1/9, −1/9)", "equivalent_wavevectors": 4, "frequency_cm-1": 16, "speed_km_per_s": 2.6, "lifetime_ps": 94, "percent_of_heat": 3.5}, {"branch": 2, "at": "q = (1/9, 0, 0)", "equivalent_wavevectors": 2, "frequency_cm-1": 13, "speed_km_per_s": 2.4, "lifetime_ps": 130, "percent_of_heat": 2.5}, {"branch": 2, "at": "q = (1/9, 1/9, 0)", "equivalent_wavevectors": 4, "frequency_cm-1": 22, "speed_km_per_s": 2.8, "lifetime_ps": 53, "percent_of_heat": 2.3}, {"branch": 2, "at": "q = (0, 1/9, 0)", "equivalent_wavevectors": 2, "frequency_cm-1": 14, "speed_km_per_s": 3.0, "lifetime_ps": 93, "percent_of_heat": 2.3}, {"branch": 3, "at": "q = (1/9, 0, 0)", "equivalent_wavevectors": 2, "frequency_cm-1": 30, "speed_km_per_s": 4.9, "lifetime_ps": 27, "percent_of_heat": 2.2}, {"branch": 3, "at": "q = (0, 1/9, 0)", "equivalent_wavevectors": 2, "frequency_cm-1": 23, "speed_km_per_s": 4.9, "lifetime_ps": 34, "percent_of_heat": 2.2}, {"branch": 1, "at": "q = (0, 1/9, 0)", "equivalent_wavevectors": 2, "frequency_cm-1": 8, "speed_km_per_s": 1.9, "lifetime_ps": 230, "percent_of_heat": 2.1}], "heat_capacity_weighted_anharmonic_linewidth_percent_of_frequency": 6.4, "that_linewidth_without_four_phonon_scattering_percent": 3.8, "cubic_forces_at_classical_thermal_displacements_percent_of_harmonic": 29, "four_phonon_percent_of_heat_carrying_phonons_scattering": 23, "tunnelling_percent_of_conductivity": 8}, "ground_state": {"method": "r²SCAN", "program": "dft", "energy_above_hull_meV_per_atom": 20, "magnetic_order": "none"}, "notes_on_the_results": {"notes": ["The direction of the lowest principal value lies 6° from the normal to a and b.", "The conductivity would be 30% higher without four-phonon scattering, and unchanged in the relaxation-time approximation.", "Our own correction for the longest sound waves, which phono3py's mesh samples poorly, gives 16% of the conductivity.", "Tunnelling isn't calculated again for the mean values without four-phonon scattering, with one isotope of each element and in grains, but is held at 0.18 W/(m K).", "By the fitted force constants, the lowest optical mode at Γ is 65 cm⁻¹, with 49% of its kinetic energy on Se (41% on Se2), 38% on Cu and 11% on Mg; and the lowest mode of the waves that double the cell, at the zone-boundary point q = (1, 0, 0) ≡ (0, 1, 0), is 47 cm⁻¹, with 60% of its kinetic energy on Cu and 35% on Se (24% on Se2 and 12% on Se1).", "At 600 K its phonons are strongly damped. Heat then also shifts their frequencies, which is left out, and can change the value by a third or more.", "A separate calculation of its harmonic spectrum, by frozen waves, found no imaginary mode at its own wavevectors."]}, "run_times": {"this_property": ["Drawing of randomly displaced supercells: 1 s on 4 vCPUs (Intel Xeon).", "r²SCAN single point, 64 runs: from 12 s (40 atoms, 9 k-points) to 32 s (40 atoms, 24 k-points) on 16 vCPUs (AMD EPYC), summing to 18 min.", "r²SCAN single point, 118 runs: from 17 s (24 atoms, 12 k-points) to 46 s (40 atoms, 2×2×2 k-mesh) on 4 vCPUs (AMD EPYC), summing to 58 min.", "r²SCAN DFPT permittivity and Born charges with their ground state (8 atoms, 128 k-points, further k-points of its own for the field's response): 37 s on 16 vCPUs (AMD EPYC).", "phono3py and FourPhonon, phonon Boltzmann transport with three-phonon scattering and randomly sampled four-phonon processes, after a fit of force constants to given forces (8 atoms, 1,458 three-phonon q-points): 5.0 min on 16 vCPUs (Intel Xeon).", "Together these used 10 vCPU-hours."]}}